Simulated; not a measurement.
{"formula": "Rb3Y2PuSe6", "space_group": "C2/m", "property": "relaxed structure and formation energy", "method": {"name": "r²SCAN+rVV10", "program": "dft", "known_error": "On compounds of Pa to Cm in our tests, with or without rVV10, it missed over 50 measured formation enthalpies by 0.07 to 0.08 eV per atom and 147 volumes by 2.2% on average."}, "notes": ["A learned potential took the relaxation's first steps, and DFT finished it. No distortion of lower symmetry was looked for, except any that an order of spins or orbitals brings, so the crystal may be unstable against one.", "The values with spin–orbit coupling rest on a further run, with no atom moved and the spins started along c. All the others leave it out. With Pa to Cm we haven't tested the coupling's effect on the formation energy against measurement, and it can differ much between functionals and between programs.", "The hull is built from a list of measured and predicted phases of these elements, in the same method. Most of those were relaxed by a learned potential and then loosely by DFT, which in a few left the potential's cell as it was.", "In our tests the cohesive energies of 22 transition metals missed by 0.4 eV per atom on average, and a compound carries its elements' errors in proportion.", "In our tests the cohesive energies of Th to Cm missed by up to 1 eV per atom.", "The density takes Pu's mass number as 244.", "A label such as Rb1 counts that element's sites, in the structure's order.", "The formation energy is relative to bcc Rb, hcp Y (ferromagnetic in r²SCAN+rVV10, unlike the real metal; the moments lower that metal by about 40 meV per Y atom), distorted δ-Pu (not its usual form, antiferromagnetic in r²SCAN+rVV10, unlike the real metal) and trigonal Se.", "Our list of phases has no other structure of this formula, so none was compared.", "A partly filled 5f shell has several states in r²SCAN, and a calculation can end in one that is up to 0.1 eV per atom above the lowest, with another gap and another ranking of the magnetic orders.", "The moments on plutonium are the spins alone, without the orbital moment, which opposes the spin and is usually as large or larger. The real moments on plutonium, and their order, may be quite different, or they may vanish. With five 5f electrons plutonium's real moment is about 1 μB at most, and with six it is zero, so a larger spin here doesn't mean a larger real moment.", "Plutonium has no stable isotope, so this crystal is radioactive.", "With spin–orbit coupling a gap in r²SCAN+rVV10 is usually too narrow, so it needn't be nearer the real one than the gap without.", "r²SCAN+rVV10 can choose the wrong magnetic order, or give one to a crystal that really has none."], "caution": "Some of these results are doubtful; see the notes after them.", "structure": {"cell": {"a": 7.362, "b": 12.703, "c": 8.254, "beta": 107.27}, "sites": [["Rb", "2a", 0, 0, 0], ["Rb", "4g", 0, 0.3342, 0], ["Y", "4h", 0, 0.1667, 0.5], ["Pu", "2d", 0, 0.5, 0.5], ["Se", "4i", 0.227, 0, 0.6982], ["Se", "8j", 0.2356, 0.3309, 0.6983]], "relaxed_in": "r²SCAN+rVV10", "before_relaxation": {"source": "a calculated one from the Alexandria database", "space_group": "C2/m", "cell": {"a": 7.417, "b": 12.847, "c": 8.35, "beta": 107.22}, "sites": [["Rb", "2a", 0, 0, 0], ["Rb", "4g", 0, 0.3335, 0], ["Y", "4h", 0, 0.1667, 0.5], ["Pu", "2d", 0, 0.5, 0.5], ["Se", "4i", 0.2282, 0, 0.6956], ["Se", "8j", 0.2337, 0.3315, 0.6956]]}}, "values": {"formation_energy_eV_per_atom": -1.969, "energy_above_hull_meV_per_atom": 0, "cohesive_energy_eV_per_atom": 4.56, "band_gap_eV": 0.99, "gap_is_direct": true, "least_direct_gap_eV": 0.99, "density_g_per_cm3": 5.19, "volume_Å3_per_atom": 30.71, "magnetic_order": "ferromagnetic", "kind_of_order_is_decided_in_this_method": false, "net_moment_μB_per_formula_unit": 5.0, "formation_energy_with_spin_orbit_eV_per_atom": -1.961, "band_gap_with_spin_orbit_eV": 0.86, "dimensions_of_bonding": 3, "is_polar": false, "nearest_neighbours_Å": {"Y–Se": 2.89, "Pu–Se": 2.94, "Rb–Se": 3.39}, "neighbours": {"Rb1": "6 Se (2 at 3.39 and 4 at 3.42 Å) [RbSe₆ octahedron, angles 76 to 104°]", "Rb2": "6 Se (2 at 3.39, 2 at 3.42 and 2 at 3.43 Å) [RbSe₆ octahedron, angles 76 to 104°]", "Y": "6 Se at 2.89 Å [YSe₆ octahedron, angles 85 to 94°]", "Pu": "6 Se at 2.94 Å [PuSe₆ octahedron, angles 86 to 94°]", "Se1": "2 Y at 2.89 Å, 1 Pu at 2.94 Å and 3 Rb (1 at 3.39 and 2 at 3.42 Å)", "Se2": "2 Y at 2.89 Å, 1 Pu at 2.94 Å and 3 Rb (1 at 3.39, 1 at 3.42 and 1 at 3.43 Å)"}, "lowest_mixture_of_other_formulas": [{"formula": "RbYSe2", "space_group": "R-3m", "share_of_atoms": 0.667, "formation_energy_eV_per_atom": -2.043, "structure_is_by_analogy": true}, {"formula": "RbPuSe2", "space_group": "R-3m", "share_of_atoms": 0.333, "formation_energy_eV_per_atom": -1.82, "structure_is_by_analogy": true}], "energy_above_that_mixture_meV_per_atom": 0}, "notes_on_the_results": {"notes": ["Another state ties with parallel spins, which are shown by convention.", "Through its 6 Se, Y shares edges with 3 Y and 3 Pu. Through its 6 Se, Pu shares edges with 6 Y. That count leaves out Rb.", "The magnetic order is undecided, since the lowest states are too close to rank with confidence.", "The band gap is direct, at the zone-boundary point k = (0.5, 0.5, 0). Both edges of the gap belong to the majority spin. The valence bands are as high at the zone-boundary point k = (0, 1, 0), to within 0.01 eV. The conduction bands are as low at a point near k = (0.36, 0.5, −0.17), to within 0.01 eV. r²SCAN puts the filled 5f levels of plutonium too high and the empty ones too low, so the real gap may be much wider than r²SCAN's. Here k is in the reciprocal axes of the conventional cell."]}, "run_times": {"relaxation_and_ground_state": ["The learned potential PET-OMat, first guess at the structure, which DFT may not use (12 atoms): 14 s on 4 vCPUs (Intel Xeon).", "r²SCAN+rVV10 single point, 4 runs (12 atoms, spin-polarised): from 91 s (32 k-points, light settings) to 2.5 min (3×3×3 k-mesh) on 4 vCPUs (Intel Xeon), summing to 7.9 min.", "r²SCAN+rVV10 single point, 11 runs (spin-polarised): from 25 s (12 atoms, 42 k-points, light settings) to 20 min (24 atoms, 64 k-points) on 16 vCPUs (Intel Xeon), summing to 31 min.", "r²SCAN+rVV10 relaxation, 2 runs (spin-polarised): 3.3 min (12 atoms, 63 k-points, 5 steps) and 10 min (24 atoms, 18 k-points, 3 steps) on 16 vCPUs (Intel Xeon).", "r²SCAN+rVV10 single point with band energies, 3 runs (12 atoms, spin-polarised): from 68 s (32 k-points, bands at 16 k-points) to 2.9 min (128 k-points, bands at 135 k-points) on 16 vCPUs (Intel Xeon), summing to 5.5 min.", "r²SCAN+rVV10+SOC single point with band energies, 2 runs (12 atoms, 32 k-points): 5.8 min (bands at 16 k-points) and 21 min (with a search for the band edges over many further k-points) on 16 vCPUs (Intel Xeon).", "Together these used 21 vCPU-hours."]}}